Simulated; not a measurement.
{"title": "La dissolved in ZrSi₂", "series": ["Guests in ZrSi₂, on the Si site", "Guests in ZrSi₂, on the Zr site", "La in silicides, on a metal's site", "La in silicides, on a non-metal's site"], "method": "Plane-wave PAW DFT in our DFT code, in a neutral periodic cell of the ideal crystal, of fixed size, at 0 K, with no zero-point energy or spin–orbit coupling. The learned potential PET-MAD-S 1.6 proposed starting structures, and gives none of the values. r²SCAN relaxed them with quicker settings: a 2×2×2 k-mesh, a smearing of 0.2 eV, coarser grids, larger cores for a host's late metals, and plane waves that fade out around 390 eV. r²SCAN's energies are single points at those structures, on a 5×5×5 mesh (interpolated from a coarser one) with that cutoff at 390 eV and a search for lower electronic and magnetic states, and are extrapolated from a smearing of 0.1 eV to none. PBEsol, RPBE and optB86b-vdW gave single points on the coarse mesh, with spin only where r²SCAN has moments and with those structures stretched to each one's own lattice, and take r²SCAN's correction for the mesh.", "definitions": "A solution energy is that of putting one guest atom in the crystal, and is positive where that costs energy. The guest comes from double hexagonal close-packed La. A removed host atom goes to a reservoir at either of two limits. Each is where the host meets that pure element (hexagonal close-packed Zr; diamond-cubic Si) or, if that comes first, where the other element's vacancies cost nothing. Each method has its own limits, which are named as in r²SCAN. These are outer bounds, which ignore antisites, the host's other compounds and any that the guest would form. A relaxation volume is by how much the defect would swell the crystal at a fixed shape (which the bulk modulus also assumes), from the cell's pressure. The strain energy is roughly what that swelling would take off the solution energy, and hasn't been taken off. A route's highest saddle includes the making of any vacancy, and so is its activation energy in equilibrium, along its easiest direction. Routes and sites that aren't listed aren't compared, and may be lower.", "known_errors": "These solution energies haven't been checked against measurements. In compounds, activation energies were on average 51% off the measured ones, and 9 of 10 were too high. That misses our mark for the values. In tests, a final mesh 1.6 times as dense moved 9 solution energies by 0.03 eV on average (0.9% of their size, and 0.06 eV at most). Cells of twice the size moved 15 solution energies by 0.05 eV on average (1.4% of their size, and 0.19 eV at most). VASP in our DFT code's place moved 9 solution energies by 0.01 eV on average (0.3% of their size, and 0.03 eV at most).", "host": {"name": "ZrSi₂", "structure": "ZrSi₂ type (C49)", "space_group": "Cmcm (63)", "r²SCAN lattice constants, Å": [3.688, 14.868, 3.666], "r²SCAN bulk modulus, GPa": 133, "supercell": "120 sites, at least 13.93 Å from their images", "formation energy, eV per atom": {"r²SCAN": -0.66, "PBEsol": -0.76, "RPBE": -0.63, "optB86b-vdW": -0.67}, "r²SCAN mean Bader charges, e": {"Zr": 1.44, "Si": -0.72}, "r²SCAN chemical potentials, in eV from the pure elements'": {"Zr-rich (where Si vacancies cost nothing)": {"Zr": -0.4, "Si": -0.79}, "Si-rich": {"Zr": -1.99, "Si": 0.0}}}, "sites": {"on the Zr site": {"solution energy, eV": {"against pure Zr": {"r²SCAN": 1.84, "PBEsol": 1.9, "RPBE": 1.69, "optB86b-vdW": 1.69}, "Zr-rich (where Si vacancies cost nothing)": {"r²SCAN": 1.43, "PBEsol": 1.9, "RPBE": 1.46, "optB86b-vdW": 1.69}, "Si-rich": {"r²SCAN": -0.15, "PBEsol": -0.37, "RPBE": -0.2, "optB86b-vdW": -0.32}}, "agreement": "r²SCAN, PBEsol, RPBE and optB86b-vdW put its value against pure Zr from 1.69 to 1.90 eV, a spread of 11% of r²SCAN's value.", "in r²SCAN": {"guest's nearest atoms' distances, Å": {"Si": [2.82, 2.82, 2.82, 2.82, 2.94, 2.94, 2.94, 2.94, 3.06, 3.06], "Zr": [3.66, 3.66]}, "guest's Bader charge, e": 1.14, "guest's Bader volume, Å³": 18.6, "guest's moment, μB": 0.0, "relaxation volume, Å³": 17.2, "those distances in the perfect crystal, Å": {"Si": [2.72, 2.72, 2.72, 2.72, 2.82, 2.82, 2.82, 2.82, 2.98, 2.98]}, "guest's distance from the site, Å": 0.01, "largest move of a host atom, Å": 0.13, "strain energy of the fixed cell, eV": 0.06, "atoms around the guest (x y z from it, Å)": "Si 1.91 0.90 -1.87; Si -1.91 0.90 -1.87; Si 1.91 0.90 1.87; Si -1.91 0.90 1.87; Si 1.91 -2.24 0.00; Si -1.91 -2.24 0.00; Si 0.00 -2.25 1.90; Si 0.00 -2.25 -1.90; Si 1.90 2.41 0.00; Si -1.90 2.41 0.00"}}, "on the Si site": {"solution energy, eV": {"against pure Si": {"r²SCAN": 3.46, "PBEsol": 3.58, "RPBE": 3.37, "optB86b-vdW": 3.35}, "Zr-rich (where Si vacancies cost nothing)": {"r²SCAN": 2.66, "PBEsol": 2.45, "RPBE": 2.54, "optB86b-vdW": 2.34}, "Si-rich": {"r²SCAN": 3.46, "PBEsol": 3.58, "RPBE": 3.37, "optB86b-vdW": 3.35}}, "agreement": "r²SCAN, PBEsol, RPBE and optB86b-vdW put its value against pure Si from 3.35 to 3.58 eV, a spread of 7% of r²SCAN's value.", "in r²SCAN": {"guest's nearest atoms' distances, Å": {"Si": [2.77, 2.78, 2.95, 2.96, 3.32, 3.38, 3.42, 3.42, 3.57], "Zr": [2.87, 3.02, 3.02, 3.15]}, "guest's Bader charge, e": 0.96, "guest's Bader volume, Å³": 20.1, "guest's moment, μB": 0.0, "relaxation volume, Å³": 22.5, "those distances in the perfect crystal, Å": {"Si": [2.6, 2.6, 2.6, 2.6], "Zr": [2.82, 2.82, 2.82, 2.82]}, "guest's distance from the site, Å": 0.28, "largest move of a host atom, Å": 0.36, "strain energy of the fixed cell, eV": 0.1, "atoms around the guest (x y z from it, Å)": "Si 2.14 0.02 1.76; Si -2.14 0.02 1.76; Zr -0.01 -2.30 1.72; Si 1.94 0.01 -2.22; Si -1.95 0.01 -2.22; Zr 1.98 2.26 -0.30; Zr -1.99 2.26 -0.30; Zr -0.01 -2.21 -2.24; Si 0.00 2.96 1.51; Si 0.00 0.01 3.38; Si 1.77 -2.91 -0.26; Si -1.78 -2.91 -0.27", "each Wyckoff site's energy over the lowest, with the quicker settings, eV": [["4c", 0.03], ["4c", 0.0]]}}}, "compared": {"Zr-rich (where Si vacancies cost nothing)": {"lowest of these sites": {"r²SCAN": "Zr site", "PBEsol": "Zr site", "RPBE": "Zr site", "optB86b-vdW": "Zr site"}, "each route's highest saddle over the guest on its lowest site, or in a pair with a vacancy where that lies lower, eV": {"by Si vacancies": {"r²SCAN": 2.16, "PBEsol": 2.14, "RPBE": 2.04, "optB86b-vdW": 2.17}}, "such a pair's depth under the lowest site, with its vacancy paid for and with no clusters, eV": {"on Si sites": {"r²SCAN": 1.35, "PBEsol": 2.0, "RPBE": 1.38, "optB86b-vdW": 1.89}}}, "Si-rich": {"lowest of these sites": {"r²SCAN": "Zr site", "PBEsol": "Zr site", "RPBE": "Zr site", "optB86b-vdW": "Zr site"}, "each route's highest saddle over the guest on its lowest site, eV": {"by Si vacancies": {"r²SCAN": 3.98, "PBEsol": 4.7, "RPBE": 3.97, "optB86b-vdW": 4.3}}}}, "run_times": ["r²SCAN relaxation of the perfect supercell, in our DFT code (120 atoms): 83 s on 16 vCPUs (AMD EPYC).", "r²SCAN single points at the full cutoff, on the fine mesh with a search for lower electronic states, and on the coarse mesh, in our DFT code, 3 runs (120 atoms): 27 to 34 s each on one H100.", "single points in PBEsol, RPBE, optB86b-vdW, in our DFT code, 3 runs (120 atoms): 9 to 11 s each on one H100.", "relaxations of a reference crystal or molecule in each functional, in our DFT code, 8 runs (2 to 8 atoms): 5 to 55 s each on 8 vCPUs (AMD EPYC).", "a search for single sites' forms with the learned potential PET-MAD-S 1.6, which only proposes structures, 2 runs (120 atoms): 97 to 257 s each on 4 vCPUs (AMD EPYC).", "r²SCAN relaxations of one site, in our DFT code, 2 runs (120 atoms): 82 to 203 s each on 8 vCPUs (AMD EPYC 9755)."]}